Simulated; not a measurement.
{"formula": "NiGa", "space_group": "Pm-3m", "property": "relaxed structure and formation energy", "method": {"name": "r²SCAN", "program": "dft", "known_error": "On alloys and other crystals with few anions or none in our tests, it missed measured formation enthalpies by 0.05 eV per atom and volumes by 1.5% on average."}, "notes": ["A learned potential took the relaxation's first steps, and DFT finished it. No distortion of lower symmetry was looked for, except any that an order of spins or orbitals brings, so the crystal may be unstable against one.", "The hull is built from a list of measured and predicted phases of these elements, in the same method. Most of those were relaxed by a learned potential and then loosely by DFT, which in a few left the potential's cell as it was.", "In our tests the cohesive energies of 22 transition metals missed by 0.4 eV per atom on average, and a compound carries its elements' errors in proportion.", "The states at the Fermi level are averaged over about 0.1 eV.", "The formation energy is relative to ferromagnetic fcc Ni and α-Ga.", "A real form can lie above another if it is made at high pressure or temperature. DFT can also misrank two forms, as r²SCAN puts rutile above anatase, and hcp Co above bcc."], "values": {"formation_energy_eV_per_atom": -0.362, "energy_above_hull_meV_per_atom": 40, "cohesive_energy_eV_per_atom": 4.11, "band_gap_eV": 0.0, "states_at_fermi_level_per_eV_per_atom": 0.4, "unenhanced_sommerfeld_coefficient_mJ_per_K2_per_mol_of_atoms": 0.94, "density_g_per_cm3": 8.95, "volume_Å3_per_atom": 11.92, "magnetic_order": "none", "dimensions_of_bonding": 3, "is_polar": false, "nearest_neighbours_Å": {"Ni–Ga": 2.49}, "neighbours": {"Ni": "8 Ga at 2.49 Å and 6 Ni at 2.88 Å", "Ga": "8 Ni at 2.49 Å and 6 Ga at 2.88 Å"}, "lowest_mixture_of_other_formulas": [{"formula": "Ni13Ga9", "space_group": "C2/m", "share_of_atoms": 0.524, "formation_energy_eV_per_atom": -0.376, "structure_is_from": "the Materials Project"}, {"formula": "Ni2Ga3", "space_group": "P-3m1", "share_of_atoms": 0.476, "formation_energy_eV_per_atom": -0.426, "structure_is_from": "the Materials Project"}], "energy_above_that_mixture_meV_per_atom": 38}, "measured": ["Measured at an unlisted temperature: a = 2.886 Å (Guérin and Guivarc’h, Journal of Applied Physics 66, 2122, 1989; COD 1523760). The relaxed volume is 0.8% smaller.", "The measured enthalpy of formation is −0.465 ± 0.02 eV per atom, by high-temperature direct synthesis calorimetry, taken here to be of the form with space group Pm-3m (Meschel and Kleppa, Journal of Alloys and Compounds, 1999).", "The measured binding energy of the core level of its Ni atoms is 853 ± 0.3 eV, for the 2p3/2 line, counted from the Fermi level, by x-ray photoemission, on a polycrystal (Hsu et al., ONR Technical Report No. 13, 1988).", "A measured enthalpy of formation is usually for about 298 K, and from the elements in their standard states. It includes zero-point motion and the heat that the compound and its elements take up from 0 K, which a calculated formation energy leaves out.", "Measured: formation enthalpy -91 kJ/mol (B2).", "Measured: formation enthalpy -89.7 kJ/mol, or -0.465 eV per atom (give or take 0.02, by high-temperature direct synthesis calorimetry).", "Measured: volume 12.02 Å³/atom (diffraction)."], "structure": {"cell": {"a": 2.878}, "sites": [["Ni", "1a", 0, 0, 0], ["Ga", "1b", 0.5, 0.5, 0.5]], "relaxed_in": "r²SCAN", "before_relaxation": {"source": "a measured one from the Crystallography Open Database", "space_group": "Pm-3m", "cell": {"a": 2.886}, "sites": [["Ni", "1a", 0, 0, 0], ["Ga", "1b", 0.5, 0.5, 0.5]]}}, "notes_on_the_results": {"notes": ["The crystal lies 40 meV per atom above another structure of this formula, one built by analogy with a form of NiIn, in space group P6/mmm. That structure has a formation energy of −0.402 eV per atom and 13.9 Å³ per atom, and is listed with 6 atoms in its primitive cell. On its own mesh of k-points, that structure's gap is zero in r²SCAN.", "The relaxed crystal is itself among the listed phases, one from the Materials Project, and the Materials Project or the COD lists a sample in its space group.", "No lower state came from starting with parallel spins."]}, "run_times": {"relaxation_and_ground_state": ["r²SCAN single point, 4 runs (2 atoms): from 2 s (500 k-points, spin-polarised) to 4 s (2,916 k-points, spin-polarised, light settings) on 4 vCPUs (AMD EPYC), summing to 11 s.", "r²SCAN relaxation, 2 runs (2 atoms): 5 s (8,788 k-points, 2 steps) and 6 s (3,456 k-points, 5 steps) on 4 vCPUs (AMD EPYC).", "r²SCAN single point with band energies (2 atoms, 2,048 k-points, bands at 288 k-points): 2 s on 4 vCPUs (AMD EPYC).", "Together these used 96 vCPU-seconds."]}}